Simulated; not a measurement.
{"formula": "NaLi2Np3S6", "space_group": "C2/m", "property": "band gap", "method": {"name": "HSE06, without phonons or spin–orbit coupling", "program": "dft", "known_error": "We have no test on such magnets, and in our tests on four magnetic dioxides of actinides HSE06 missed the measured gap by 0.3 eV on average."}, "notes": ["The least direct gap is taken within one spin.", "HSE06 with spin–orbit coupling isn't set up here for magnets.", "Spin–orbit coupling, which is left out, splits a partly filled f shell, and may change this gap markedly.", "Coordinates of k are in the reciprocal axes of the conventional cell.", "The remaining notes are on the crystal's structure and ground state.", "A partly filled 5f shell has several states in r²SCAN, and a calculation can end in one that is up to 0.1 eV per atom above the lowest, with another gap and another ranking of the magnetic orders.", "The ground state's moments on neptunium are the spins alone, without the orbital moments that spin–orbit coupling brings. The real moments on neptunium, and their order, may be quite different, or they may vanish.", "r²SCAN puts the filled 5f levels of neptunium too high and the empty ones too low, so the real gap may be much wider than r²SCAN's.", "The ground state's two gaps alone don't show whether spin–orbit coupling has inverted the bands.", "r²SCAN can choose the wrong magnetic order, or give one to a crystal that really has none."], "caution": "Some of these results are doubtful; see the notes after them.", "values": {"band_gap_eV": 0.87, "gap_type": "indirect", "valence_top_at": "Γ", "conduction_bottom_at": "zone-boundary point k = (0.5, 0.5, 0)", "least_direct_gap_eV": 1.15, "least_direct_gap_at": "zone-boundary point k = (1, 0, 0)", "band_gap_with_spin_orbit_eV": null}, "structure": {"cell": {"a": 17.253, "b": 4.057, "c": 7.872, "beta": 100.61}, "sites": [["Na", "2a", 0, 0, 0], ["Li", "4i", 0.3319, 0, 0.6623], ["Np", "2c", 0, 0, 0.5], ["Np", "4i", 0.3329, 0, 0.1681], ["S", "4i", 0.1666, 0, 0.5826], ["S", "4i", 0.169, 0, 0.0824], ["S", "4i", 0.4993, 0, 0.2564]], "relaxed_in": "r²SCAN", "starting_structure": "a calculated one from the Alexandria database"}, "ground_state": {"method": "r²SCAN", "program": "dft", "energy_above_hull_meV_per_atom": 25, "band_gap_eV": 0.23, "band_gap_with_spin_orbit_eV": 0.05, "magnetic_order": "ferromagnetic", "kind_of_order_is_decided_in_this_method": false}, "notes_on_the_results": {"notes": ["Both edges belong to the majority spin.", "HSE06's state is the lower of two that were found with the d or f orbitals filled differently, by 15 meV per atom.", "The remaining notes are on the crystal's structure and ground state.", "The magnetic order is undecided, since an order that lay near or below parallel spins in rougher runs has no final run on this structure.", "Relaxing the crystal in its magnetic order failed or led to another order, so its structure is not its own minimum.", "A distortion to a lower symmetry shifts atoms by up to 0.02 Å, which is averaged out in the structure that is given."]}, "run_times": {"this_property": ["HSE06 single point with band energies, 2 runs (12 atoms, 30 k-points, bands at 7 k-points, spin-polarised): 6.1 to 40 min each on 16 vCPUs (Intel Xeon).", "PBEsol+U single point, 2 runs (12 atoms, 10 k-points, spin-polarised): 14 s to 3.2 min each on 4 vCPUs (Intel Xeon).", "PBEsol+U search for the lowest filling of the orbitals (12 atoms, 10 k-points, spin-polarised, light settings): 2.5 min on 4 vCPUs (Intel Xeon).", "Together these used 13 vCPU-hours."]}}